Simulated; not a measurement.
{"formula": "BaAgSb", "space_group": "R3m", "property": "refractive index and optical absorption", "method": {"name": "r²SCAN+rVV10 by independent particles, moved to HSE06's gap, without excitons, local fields, phonons or spin–orbit coupling", "program": "dft", "known_error": "In our tests on 54 crystals with direct gaps over 1.2 eV, it missed the refractive index measured below the gap by 3% on average, while Abbe numbers were about a quarter too high, and absorption near the edge was often only half the measured."}, "notes": ["If p, d or f levels of Sb form a band edge, spin–orbit coupling mixes them, which can brighten a weak or forbidden transition, though not one that parity forbids, and can shrink the spread between polarisations.", "The onsets share the error of HSE06's gap. In our tests on 80 compounds of Cu or Ag, HSE06 missed the measured gap by 0.35 eV on average, and was usually too narrow.", "Coordinates of k are in the reciprocal axes of the conventional cell.", "The remaining notes are on the crystal's structure and ground state.", "With spin–orbit coupling a gap in r²SCAN+rVV10 is usually too narrow, so it needn't be nearer the real one than the gap without."], "caution": "Some of these results are doubtful; see the notes after them.", "structure": {"cell": {"a": 4.825, "c": 28.821}, "sites": [["Ba", "3a", 0, 0, 0], ["Ba", "3a", 0, 0, 0.1615], ["Ag", "3a", 0, 0, 0.2689], ["Ag", "3a", 0, 0, 0.7489], ["Sb", "3a", 0, 0, 0.4143], ["Sb", "3a", 0, 0, 0.5854]], "relaxed_in": "r²SCAN+rVV10", "starting_structure": "a calculated one from the Alexandria database"}, "values": {"refractive_index_at_long_wavelengths": 3.45, "electronic_permittivity": 11.9, "refractive_index_at_589_nm": 3.84, "refractive_index_at_589_nm_by_polarisation": {"across c": 3.7, "along c": 4.12}, "birefringence_at_long_wavelengths": 0.494, "birefringence_at_589_nm": 0.422, "abbe_number": null, "onset_of_direct_absorption_at_1_per_μm_eV": 1.04, "onset_above_band_gap_eV": 0.61, "onset_of_direct_absorption_at_10_per_μm_eV": 1.75, "direct_absorption_at_589_nm_per_μm": 37, "efficiency_of_an_ideal_solar_cell_0.5_μm_thick_by_direct_absorption_percent": 6.8}, "ground_state": {"method": "r²SCAN+rVV10", "program": "dft", "energy_above_hull_meV_per_atom": 105, "magnetic_order": "none"}, "notes_on_the_results": {"notes": ["Every transition is moved up by 0.31 eV, which makes the least direct gap 0.96 eV, as in HSE06. The band gap in HSE06 is 0.43 eV, and without phonons nothing is absorbed between the two.", "The transition across r²SCAN+rVV10's least direct gap, at the zone-boundary point k = (0, 0, 1.5), is weak: its Kane energy 2|p|²/m is 0.05 eV, as a mean over polarisations (0.07 across c and 0.00 along c). That is summed over the 2 transitions within about 0.03 eV of the lowest. The first transition at that point whose mean Kane energy is 1 eV or more lies 0.66 eV higher.", "Some polarisation reaches 1 per μm at 1.02 eV, and at 1.70 eV all of them do, a spread of 0.68 eV. By axis, it is first reached at 1.02 eV across c and 1.70 eV along c.", "Up to 8 eV, the mean ε₂, smoothed by 0.1 eV, has peaks of 17 at 1.9 eV and 10 at 4.2 eV.", "Light of 589 nm lies above the direct gap, so the index there is the real part of a complex one, which we haven't tested and which can change fast with the wavelength. The mean index doesn't rise from 656 nm to 486, where it is 4.91 and 3.18, so it has no Abbe number.", "Sunlight (AM1.5G) offers 66.8 mA/cm² above the band gap of 0.43 eV, of which a film 500 nm thick on a mirror, with no reflection at its front, absorbs 43.5 by direct transitions. With only the radiative loss of a perfect absorber with that gap, a film's efficiency would be 6.8%. With so indirect a gap a real film also absorbs with a phonon's help, as silicon does, and could be far more efficient.", "Spin–orbit coupling, which is left out, narrows the least direct gap by 0.15 eV, and may move the onsets by as much. A solar cell's efficiency could be far from this one.", "The remaining notes are on the crystal's structure and ground state.", "The crystal's relaxation began in space group Cm with 6 atoms in the primitive cell, and ended within 0.03 Å of the higher symmetry of space group R3m.", "The crystal lies 105 meV per atom above another structure of this formula, one from the Materials Project in space group P6_3/mmc.", "In r²SCAN+rVV10, a gap as narrow as this crystal's is often half the real one, or less.", "Spin–orbit coupling takes the ground state's density of states at the Fermi level from 0.00 to 0.02 per eV per atom."]}, "run_times": {"this_property": ["HSE06 single point with band energies, 2 runs (6 atoms, 100 k-points): 58 s (bands at 4 k-points) and 74 s (bands at 5 k-points) on 16 vCPUs (Intel Xeon).", "r²SCAN+rVV10 single point with independent-particle optics (6 atoms, 192 k-points, 89 bands, k·p interpolation between the k-points): 1.8 min on 4 vCPUs (Intel Xeon).", "r²SCAN+rVV10 single point with independent-particle optics (6 atoms, 192 k-points, 1 k-point for the optics, 21 empty bands): 68 s on 4 vCPUs (Intel Xeon).", "Together these used 47 vCPU-minutes."]}}